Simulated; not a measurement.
{"formula": "InAl3Sb4", "space_group": "P-43m", "property": "pair of antisites", "of": {"defect": "Al and In on each other's sites", "charge": 0}, "method": {"name": "r²SCAN+rVV10 supercell, relaxed in a fixed cell", "program": "dft", "known_error": "It wasn't checked against measurement; in seven tests a larger cell changed it by up to 0.34 eV, and may change it by more where the two atoms aren't neighbours or leave their sites."}, "notes": ["Two nearby atoms of unlike elements, from among Al, In and Sb, were exchanged in a supercell of 64 atoms that repeats every 12.5 Å, and all atoms were relaxed in the fixed cell.", "Only the neutral defect was calculated, though in a crystal with a gap a charged one may cost less.", "The values leave out spin–orbit coupling.", "The remaining notes are on the crystal's structure and ground state.", "Without spin–orbit coupling, a narrow gap in r²SCAN+rVV10 of a compound of Sb, Te, Hg or Tl can be too wide as well as too narrow.", "With spin–orbit coupling a gap in r²SCAN+rVV10 is usually too narrow, so it needn't be nearer the real one than the gap without."], "caution": "Some of these results are doubtful; see the notes after them.", "values": {"energy_to_exchange_two_nearby_atoms_eV": -0.04}, "structure": {"cell": {"a": 6.245}, "sites": [["In", "1a", 0, 0, 0], ["Al", "3c", 0, 0.5, 0.5], ["Sb", "4e", 0.2582, 0.2582, 0.2582]], "relaxed_in": "r²SCAN+rVV10", "starting_structure": "an ordered model of a disordered alloy, made by putting other elements into a structure from the Materials Project or the Crystallography Open Database and relaxing it with the learned potential PET-OMat"}, "ground_state": {"method": "r²SCAN+rVV10", "program": "dft", "energy_above_hull_meV_per_atom": 6, "magnetic_order": "none"}, "notes_on_the_results": {"notes": ["The cheapest pair is Al–In (4.42 Å), whose exchange takes −0.04 eV. Since that is below zero, the crystal is lower with some atoms exchanged than in this order.", "The mean distance to the atoms that were nearest to each site goes from 2.68 to 2.80 Å with In on Al's site (4 Sb) and from 2.79 to 2.67 Å with Al on In's site (4 Sb).", "The crystal's gap in r²SCAN+rVV10 is 1.18 eV, and the swap leaves no level deep in it, and no free electrons or holes.", "A learned potential (PET-OMat) gave DFT its first guess, and found no other low minimum by pushing the atoms around this pair, leaving aside any in which it goes back. Further pairs were relaxed only with that potential, which puts In–Sb (2.79 Å) and Al–Sb (2.68 Å) higher, though it can misrank them."]}, "run_times": {"this_property": ["The learned potential PET-OMat, relaxations of a supercell with an antisite pair (64 atoms, 3 defect positions): 25 s on 16 vCPUs (AMD EPYC).", "r²SCAN+rVV10 relaxation in a fixed cell, 2 runs (64 atoms, 4 k-points, 4 steps): 18 to 27 s each on 16 vCPUs (AMD EPYC).", "r²SCAN+rVV10 single point, 3 runs (64 atoms): from 24 s (4 k-points, spin-polarised) to 42 s (3×3×3 k-mesh) on 16 vCPUs (AMD EPYC), summing to 96 s.", "r²SCAN+rVV10 single point (8 atoms, 6×6×6 k-mesh): 9 s on 4 vCPUs (AMD EPYC).", "Together these used 45 vCPU-minutes.", "Its runs, timed or not, include those on the perfect crystal."]}}